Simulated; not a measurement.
{"series": "Core levels after adsorption of compounds of Hf on bare NiSi(010), in the setting Pnma, whose b is the shortest axis", "what_changes": "the ligands", "about": "These values are gathered from the members' own records, and the series may have further members that aren't given here. A pair of members is compared in the methods that have both. The methods disagree on it if two put it in opposite orders, each by more than any stated margin, and it's otherwise too close to tell if one is within that margin. Signs are counted likewise. A percentage is null where the mean size is within the margin. Agreement between methods doesn't show that they're right.", "quantities": [{"quantity": "Hf 4f7/2 binding energy from the Fermi level, in eV", "methods_and_checks": ["Plane-wave PAW DFT in VASP 6.6.1, as the difference of total energies with and without a core hole, corrected on a surface for the hole's periodic images. Each functional takes the same structure, which r²SCAN+rVV10 in our DFT code relaxed, mostly from a learned potential's proposal. Each element's binding energies are tied to one measured line, so the functionals' agreement on their size shows little, and it's their changes between members that test them. The runs have a frozen core, and on our test molecules r²SCAN's 2p shifts of Al, Si, P and S were on average 6 to 7% larger than all-electron PySCF's, by up to 0.6 eV, and some metals' were off by as large a share or more. A small shift whose initial- and final-state parts nearly cancel can be off by a larger one. A member with unlike atoms of an element gives the sort that its note names. Unless the quantity names an element, that atom can be of another element from one member to the next, as the one that binds comes first. Outside metals each face has its own zero, its vacuum level, so a change of binding energy between faces includes that of their potentials, and spectra wouldn't show it as it stands. Members can differ in their site and coverage, and their own records have the known errors."], "members": [{"member": "HfCl4", "note": "4f7/2 of Hf in HfCl4, bonded to 4 Cl, and to 2 Ni and Si of the surface; its sort is unchecked against measurements", "r²SCAN": 16.3, "RPBE": 16.12, "PBEsol": 16.03}, {"member": "HfI4", "note": "4f7/2 of Hf in HfI4, bonded to 4 I, and to 3 Si and 4 Ni of the surface; its own record has a doubt; its sort is unchecked against measurements", "r²SCAN": 15.42, "RPBE": 15.32, "PBEsol": 15.27}, {"member": "Hf(NMe2)4", "note": "4f7/2 of Hf in Hf(NMe2)4, bonded to 4 N, and to Si and Ni of the surface; its own record has a doubt; its sort is unchecked against measurements", "r²SCAN": 15.91, "RPBE": 15.74, "PBEsol": 15.6}, {"member": "HfCp(NMe2)3", "note": "4f7/2 of Hf in HfCp(NMe2)3, bonded to 3 N and 5 C; its own record has a doubt; its sort is unchecked against measurements", "r²SCAN": 16.19, "RPBE": 16.02, "PBEsol": 15.89}, {"member": "Hf(NEtMe)4", "note": "4f7/2 of Hf in Hf(NEtMe)4, bonded to 4 N; its own record has a doubt; its sort is unchecked against measurements", "r²SCAN": 16.41, "RPBE": 16.23, "PBEsol": 16.11}], "agreement": {"margin": 0.1, "all methods": {"on_each_member's_sign": {"agree": 5, "disagree": 0}, "on_each_pair's_order": {"agree": 8, "disagree": 0, "too_close_to_tell": 2}}, "RPBE against r²SCAN": {"on_each_member's_sign": {"agree": 5, "disagree": 0}, "on_each_pair's_order": {"agree": 9, "disagree": 0, "too_close_to_tell": 1}, "mean_difference": -0.16, "mean_absolute_difference_as_percent_of_the_mean_size": 1.0, "mean_absolute_difference_in_changes_between_members_as_percent_of_their_mean_size": 7.2}, "PBEsol against r²SCAN": {"on_each_member's_sign": {"agree": 5, "disagree": 0}, "on_each_pair's_order": {"agree": 9, "disagree": 0, "too_close_to_tell": 1}, "mean_difference": -0.266, "mean_absolute_difference_as_percent_of_the_mean_size": 1.7, "mean_absolute_difference_in_changes_between_members_as_percent_of_their_mean_size": 14.8}}}, {"quantity": "shift of the named atom's line from the free molecule's, in eV", "methods_and_checks": ["Plane-wave PAW DFT in VASP 6.6.1, as the difference of total energies with and without a core hole, corrected on a surface for the hole's periodic images. Each functional takes the same structure, which r²SCAN+rVV10 in our DFT code relaxed, mostly from a learned potential's proposal. Each element's binding energies are tied to one measured line, so the functionals' agreement on their size shows little, and it's their changes between members that test them. The runs have a frozen core, and on our test molecules r²SCAN's 2p shifts of Al, Si, P and S were on average 6 to 7% larger than all-electron PySCF's, by up to 0.6 eV, and some metals' were off by as large a share or more. A small shift whose initial- and final-state parts nearly cancel can be off by a larger one. A member with unlike atoms of an element gives the sort that its note names. Unless the quantity names an element, that atom can be of another element from one member to the next, as the one that binds comes first. Outside metals each face has its own zero, its vacuum level, so a change of binding energy between faces includes that of their potentials, and spectra wouldn't show it as it stands. Members can differ in their site and coverage, and their own records have the known errors."], "members": [{"member": "HfCl4", "note": "4f7/2 of Hf in HfCl4, bonded to 4 Cl, and to 2 Ni and Si of the surface; counted from free HfCl4's Hf bonded to 4 Cl; its sort is unchecked against measurements", "r²SCAN": -3.25, "RPBE": -3.26, "PBEsol": -3.13}, {"member": "HfI4", "note": "4f7/2 of Hf in HfI4, bonded to 4 I, and to 3 Si and 4 Ni of the surface; counted from free HfI4's Hf bonded to 4 I; its own record has a doubt; its sort is unchecked against measurements", "r²SCAN": -3.16, "RPBE": -3.06, "PBEsol": -2.95}, {"member": "Hf(NMe2)4", "note": "4f7/2 of Hf in Hf(NMe2)4, bonded to 4 N, and to Si and Ni of the surface; counted from free Hf(NMe2)4's Hf bonded to 4 N; its own record has a doubt; its sort is unchecked against measurements", "r²SCAN": 0.43, "RPBE": 0.27, "PBEsol": 0.42}, {"member": "HfCp(NMe2)3", "note": "4f7/2 of Hf in HfCp(NMe2)3, bonded to 3 N and 5 C; counted from free HfCp(NMe2)3's Hf bonded to 3 N and 5 C; its own record has a doubt; its sort is unchecked against measurements", "r²SCAN": 0.46, "RPBE": 0.32, "PBEsol": 0.45}, {"member": "Hf(NEtMe)4", "note": "4f7/2 of Hf in Hf(NEtMe)4, bonded to 4 N; counted from free Hf(NEtMe)4's Hf bonded to 4 N; its own record has a doubt; its sort is unchecked against measurements", "r²SCAN": 0.99, "RPBE": 0.83, "PBEsol": 0.98}], "agreement": {"margin": 0.1, "all methods": {"on_each_member's_sign": {"agree": 5, "disagree": 0}, "on_each_pair's_order": {"agree": 8, "disagree": 0, "too_close_to_tell": 2}}, "RPBE against r²SCAN": {"on_each_member's_sign": {"agree": 5, "disagree": 0}, "on_each_pair's_order": {"agree": 8, "disagree": 0, "too_close_to_tell": 2}, "mean_difference": -0.074, "mean_absolute_difference_as_percent_of_the_mean_size": 6.9, "mean_absolute_difference_in_changes_between_members_as_percent_of_their_mean_size": 5.5}, "PBEsol against r²SCAN": {"on_each_member's_sign": {"agree": 5, "disagree": 0}, "on_each_pair's_order": {"agree": 8, "disagree": 0, "too_close_to_tell": 2}, "mean_difference": 0.06, "mean_absolute_difference_as_percent_of_the_mean_size": 4.3, "mean_absolute_difference_in_changes_between_members_as_percent_of_their_mean_size": 4.7}}}, {"quantity": "shift from the substrate's own line, of a surface atom that the species has changed, in eV", "methods_and_checks": ["Plane-wave PAW DFT in VASP 6.6.1, as the difference of total energies with and without a core hole, corrected on a surface for the hole's periodic images. Each functional takes the same structure, which r²SCAN+rVV10 in our DFT code relaxed, mostly from a learned potential's proposal. Each element's binding energies are tied to one measured line, so the functionals' agreement on their size shows little, and it's their changes between members that test them. The runs have a frozen core, and on our test molecules r²SCAN's 2p shifts of Al, Si, P and S were on average 6 to 7% larger than all-electron PySCF's, by up to 0.6 eV, and some metals' were off by as large a share or more. A small shift whose initial- and final-state parts nearly cancel can be off by a larger one. A member with unlike atoms of an element gives the sort that its note names. Unless the quantity names an element, that atom can be of another element from one member to the next, as the one that binds comes first. Outside metals each face has its own zero, its vacuum level, so a change of binding energy between faces includes that of their potentials, and spectra wouldn't show it as it stands. Members can differ in their site and coverage, and their own records have the known errors."], "members": [{"member": "HfCl4", "note": "2p3/2 of surface Ni bonded to 4 Si, and to Cl and Hf of the species; its sort is unchecked against measurements", "r²SCAN": -0.73, "RPBE": -0.72, "PBEsol": -0.7}, {"member": "HfI4", "note": "2p3/2 of surface Ni bonded to 4 Si, and to I and Hf of the species; its own record has a doubt; its sort is unchecked against measurements", "r²SCAN": -0.64, "RPBE": -0.61, "PBEsol": -0.6}, {"member": "Hf(NMe2)4", "note": "2p3/2 of surface Ni bonded to 4 Si, and to Hf of the species; its own record has a doubt; its sort is unchecked against measurements", "r²SCAN": -0.66, "RPBE": -0.63, "PBEsol": -0.64}, {"member": "HfCp(NMe2)3", "note": "2p3/2 of surface Ni bonded to 4 Si, and to N of the species; its own record has a doubt; its sort is unchecked against measurements", "r²SCAN": -0.68, "RPBE": -0.67, "PBEsol": -0.65}, {"member": "Hf(NEtMe)4", "note": "2p3/2 of surface Ni bonded to 4 Si, and to N of the species; its own record has a doubt; its sort is unchecked against measurements", "r²SCAN": -0.64, "RPBE": -0.62, "PBEsol": -0.6}], "agreement": {"margin": 0.1, "all methods": {"on_each_member's_sign": {"agree": 5, "disagree": 0}, "on_each_pair's_order": {"agree": 0, "disagree": 0, "too_close_to_tell": 10}}, "RPBE against r²SCAN": {"on_each_member's_sign": {"agree": 5, "disagree": 0}, "on_each_pair's_order": {"agree": 0, "disagree": 0, "too_close_to_tell": 10}, "mean_difference": 0.02, "mean_absolute_difference_as_percent_of_the_mean_size": 3.0, "mean_absolute_difference_in_changes_between_members_as_percent_of_their_mean_size": null}, "PBEsol against r²SCAN": {"on_each_member's_sign": {"agree": 5, "disagree": 0}, "on_each_pair's_order": {"agree": 0, "disagree": 0, "too_close_to_tell": 10}, "mean_difference": 0.032, "mean_absolute_difference_as_percent_of_the_mean_size": 4.8, "mean_absolute_difference_in_changes_between_members_as_percent_of_their_mean_size": null}}}, {"quantity": "N 1s binding energy from the Fermi level, in eV", "methods_and_checks": ["Plane-wave PAW DFT in VASP 6.6.1, as the difference of total energies with and without a core hole, corrected on a surface for the hole's periodic images. Each functional takes the same structure, which r²SCAN+rVV10 in our DFT code relaxed, mostly from a learned potential's proposal. Each element's binding energies are tied to one measured line, so the functionals' agreement on their size shows little, and it's their changes between members that test them. The runs have a frozen core, and on our test molecules r²SCAN's 2p shifts of Al, Si, P and S were on average 6 to 7% larger than all-electron PySCF's, by up to 0.6 eV, and some metals' were off by as large a share or more. A small shift whose initial- and final-state parts nearly cancel can be off by a larger one. A member with unlike atoms of an element gives the sort that its note names. Unless the quantity names an element, that atom can be of another element from one member to the next, as the one that binds comes first. Outside metals each face has its own zero, its vacuum level, so a change of binding energy between faces includes that of their potentials, and spectra wouldn't show it as it stands. Members can differ in their site and coverage, and their own records have the known errors."], "members": [{"member": "Hf(NMe2)4", "note": "1s of N in Hf(NMe2)4, bonded to 2 C and Hf, and to Si of the surface; its own record has a doubt; its sort is unchecked against measurements", "r²SCAN": 399.05, "RPBE": 399.05, "PBEsol": 399.19}, {"member": "HfCp(NMe2)3", "note": "1s of N in HfCp(NMe2)3, bonded to 2 C and Hf, and to Si of the surface; its own record has a doubt; its sort is unchecked against measurements", "r²SCAN": 399.59, "RPBE": 399.56, "PBEsol": 399.7}, {"member": "Hf(NEtMe)4", "note": "1s of N in Hf(NEtMe)4, bonded to 2 C and Hf, and to Si of the surface; its own record has a doubt; its sort is unchecked against measurements", "r²SCAN": 399.44, "RPBE": 399.41, "PBEsol": 399.54}], "agreement": {"margin": 0.1, "all methods": {"on_each_member's_sign": {"agree": 3, "disagree": 0}, "on_each_pair's_order": {"agree": 3, "disagree": 0}}, "RPBE against r²SCAN": {"on_each_member's_sign": {"agree": 3, "disagree": 0}, "on_each_pair's_order": {"agree": 3, "disagree": 0}, "mean_difference": -0.02, "mean_absolute_difference_as_percent_of_the_mean_size": 0.0, "mean_absolute_difference_in_changes_between_members_as_percent_of_their_mean_size": 5.6}, "PBEsol against r²SCAN": {"on_each_member's_sign": {"agree": 3, "disagree": 0}, "on_each_pair's_order": {"agree": 3, "disagree": 0}, "mean_difference": 0.117, "mean_absolute_difference_as_percent_of_the_mean_size": 0.0, "mean_absolute_difference_in_changes_between_members_as_percent_of_their_mean_size": 7.4}}}, {"quantity": "C 1s binding energy from the Fermi level, in eV", "methods_and_checks": ["Plane-wave PAW DFT in VASP 6.6.1, as the difference of total energies with and without a core hole, corrected on a surface for the hole's periodic images. Each functional takes the same structure, which r²SCAN+rVV10 in our DFT code relaxed, mostly from a learned potential's proposal. Each element's binding energies are tied to one measured line, so the functionals' agreement on their size shows little, and it's their changes between members that test them. The runs have a frozen core, and on our test molecules r²SCAN's 2p shifts of Al, Si, P and S were on average 6 to 7% larger than all-electron PySCF's, by up to 0.6 eV, and some metals' were off by as large a share or more. A small shift whose initial- and final-state parts nearly cancel can be off by a larger one. A member with unlike atoms of an element gives the sort that its note names. Unless the quantity names an element, that atom can be of another element from one member to the next, as the one that binds comes first. Outside metals each face has its own zero, its vacuum level, so a change of binding energy between faces includes that of their potentials, and spectra wouldn't show it as it stands. Members can differ in their site and coverage, and their own records have the known errors."], "members": [{"member": "Hf(NMe2)4", "note": "1s of C in Hf(NMe2)4, bonded to 3 H and N; its own record has a doubt; its sort is unchecked against measurements", "r²SCAN": 286.02, "RPBE": 286.04, "PBEsol": 286.0}, {"member": "HfCp(NMe2)3", "note": "1s of C in HfCp(NMe2)3, bonded to 3 H and N; its own record has a doubt; its sort is unchecked against measurements", "r²SCAN": 285.79, "RPBE": 285.77, "PBEsol": 285.73}, {"member": "Hf(NEtMe)4", "note": "1s of C in Hf(NEtMe)4, bonded to 2 H, N and C; its own record has a doubt; its sort is unchecked against measurements. With a hole in every cell the work function is under 2 eV, so the species probably draws too many electrons.", "r²SCAN": 286.41, "RPBE": 286.39, "PBEsol": 286.38}], "agreement": {"margin": 0.1, "all methods": {"on_each_member's_sign": {"agree": 3, "disagree": 0}, "on_each_pair's_order": {"agree": 3, "disagree": 0}}, "RPBE against r²SCAN": {"on_each_member's_sign": {"agree": 3, "disagree": 0}, "on_each_pair's_order": {"agree": 3, "disagree": 0}, "mean_difference": -0.00667, "mean_absolute_difference_as_percent_of_the_mean_size": 0.0, "mean_absolute_difference_in_changes_between_members_as_percent_of_their_mean_size": 6.5}, "PBEsol against r²SCAN": {"on_each_member's_sign": {"agree": 3, "disagree": 0}, "on_each_pair's_order": {"agree": 3, "disagree": 0}, "mean_difference": -0.0367, "mean_absolute_difference_as_percent_of_the_mean_size": 0.0, "mean_absolute_difference_in_changes_between_members_as_percent_of_their_mean_size": 6.5}}}]}